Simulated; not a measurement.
{"formula": "SrMnO2I", "space_group": "Cmcm", "property": "lattice thermal conductivity", "of": {"temperature_K": 300}, "method": {"name": "the phonons' Boltzmann equation with three-phonon, four-phonon and isotope scattering but none by spins, and wave-like tunnelling between branches, on forces from r²SCAN+U", "program": "The DFT code, phono3py 4.13 and FourPhonon 1.3, with our own scripts for the force constants", "known_error": "In our test of r²SCAN near 300 K on 44 crystals that are bonded in three dimensions, it lay typically 13% above single crystals' measured values and 50% above polycrystals', and one in ten was off by a factor of 2. None of those was a metal or a magnet, or held hydrogen."}, "notes": ["The crystal is taken as perfectly ordered, and any mixing of its elements on one kind of site, as in a solid solution, would usually lower the conductivity, and greatly if their masses differ widely.", "The conductivity is a mean over directions, for the perfect lattice as it is at 0 K, whether or not that survives to this temperature.", "The force constants were fitted to the forces in 64 randomly displaced supercells, with Born charges found by perturbation theory with PBEsol+U, on the crystal as relaxed in that, with a U of 3.9 eV on Mn.", "The strongest bonds set the cubic forces' share, which says little of a loosely held atom.", "The carriers' medians are weighted by the heat that each mode carries, and that of the free path needn't be the product of the other two. These medians follow whichever modes still carry the heat, so more scattering can raise them.", "The carriers' speed along a direction is only its part that way, and the figures that name no direction are of the mean.", "Branches are counted from the lowest at each wavevector.", "The phonons' mesh has 990 wavevectors, and a listed mode's share of the heat is that of all its equivalent wavevectors together. The modes nearest Γ also stand for the longer waves that the mesh misses, so their shares, and those of the lowest frequencies, depend on the mesh.", "Tunnelling between branches is in the conductivity, and is left out of the shares of the heat and of the medians.", "The heat capacity and the diffusivity too are the vibrations' alone.", "Wavevectors q are in the reciprocal axes of the conventional cell. After ≡ comes the shortest equivalent one.", "The values leave out spin–orbit coupling.", "The remaining notes are on the crystal's structure and ground state.", "In our tests on oxides, the gap in r²SCAN with a U missed measured ones by 0.5 eV on average, and was about as often too wide as too narrow.", "With spin–orbit coupling a gap in r²SCAN+U is usually too narrow, so it needn't be nearer the real one than the gap without.", "r²SCAN+U can choose the wrong magnetic order, or give one to a crystal that really has none."], "values": {"conductivity_W_per_m_K": 4.0, "conductivity_by_axis_W_per_m_K": {"a": 3.1, "b": 1.2, "c": 7.8}, "isotopically_pure_conductivity_W_per_m_K": 4.0, "conductivity_in_100_nm_grains_W_per_m_K": 3.4, "conductivity_by_axis_within_one_100_nm_grain_W_per_m_K": {"a": 2.5, "b": 0.87, "c": 6.8}, "frequency_below_which_heat_is_carried_in_100_nm_grains_cm-1": {"50%": 141, "90%": 357}, "percent_of_heat_by_the_lowest_three_branches_in_100_nm_grains": 32, "lattice_thermal_diffusivity_mm2_per_s": 2.5, "isochoric_heat_capacity_MJ_per_m3_K": 1.62, "heat_carriers": {"median_free_path_nm": 12, "median_speed_km_per_s": 2.7, "median_lifetime_ps": 2.9, "percent_of_heat_capacity_that_carries_half_the_heat": 4.6}, "heat_carriers_along_the_best_direction": {"median_speed_km_per_s": 3.4, "median_lifetime_ps": 2.2, "percent_of_heat_capacity_that_carries_half_the_heat": 2.7}, "heat_carriers_along_the_worst_direction": {"median_speed_km_per_s": 1.5, "median_lifetime_ps": 12, "percent_of_heat_capacity_that_carries_half_the_heat": 0.5}, "frequency_below_which_heat_is_carried_cm-1": {"50%": 93, "90%": 342}, "percent_of_heat_by_frequency_cm-1": {"0 to 100": 51, "100 to 200": 13, "200 to 300": 22, "300 to 400": 6, "400 to 500": 1, "500 to 600": 5, "over 600": 2}, "percent_of_heat_by_branch": {"1": 12, "2": 14, "3": 13, "4": 2, "5": 2, "6": 2, "7 to 30": 55}, "modes_that_carry_the_most_heat": [{"branch": 3, "at": "q = (1/9, 1/5, 1/11)", "equivalent_wavevectors": 8, "frequency_cm-1": 42, "speed_km_per_s": 3.9, "lifetime_ps": 14, "percent_of_heat": 1.3}, {"branch": 3, "at": "q = (1/9, 0, 0)", "equivalent_wavevectors": 2, "frequency_cm-1": 30, "speed_km_per_s": 4.4, "lifetime_ps": 28, "percent_of_heat": 1.2}, {"branch": 3, "at": "q = (1/9, 1/5, 0)", "equivalent_wavevectors": 4, "frequency_cm-1": 33, "speed_km_per_s": 4.1, "lifetime_ps": 20, "percent_of_heat": 1.2}, {"branch": 2, "at": "q = (0, 0, 1/11)", "equivalent_wavevectors": 2, "frequency_cm-1": 15, "speed_km_per_s": 2.8, "lifetime_ps": 71, "percent_of_heat": 1.0}, {"branch": 3, "at": "q = (1/9, 0, 1/11)", "equivalent_wavevectors": 4, "frequency_cm-1": 40, "speed_km_per_s": 4.1, "lifetime_ps": 16, "percent_of_heat": 0.9}, {"branch": 2, "at": "q = (1/9, 0, 0)", "equivalent_wavevectors": 2, "frequency_cm-1": 18, "speed_km_per_s": 2.7, "lifetime_ps": 54, "percent_of_heat": 0.9}, {"branch": 3, "at": "q = (0, 1/5, 0)", "equivalent_wavevectors": 2, "frequency_cm-1": 15, "speed_km_per_s": 3.0, "lifetime_ps": 60, "percent_of_heat": 0.9}, {"branch": 3, "at": "q = (0, 0, 1/11)", "equivalent_wavevectors": 2, "frequency_cm-1": 29, "speed_km_per_s": 4.1, "lifetime_ps": 24, "percent_of_heat": 0.7}], "heat_capacity_weighted_anharmonic_linewidth_percent_of_frequency": 2.0, "cubic_forces_at_classical_thermal_displacements_percent_of_harmonic": 16, "four_phonon_percent_of_heat_carrying_phonons_scattering": 10, "tunnelling_percent_of_conductivity": 4}, "structure": {"cell": {"a": 5.884, "b": 13.241, "c": 5.535}, "sites": [["Sr", "4c", 0, 0.1024, 0.25], ["Mn", "4c", 0, 0.4927, 0.25], ["O", "8e", 0.28, 0, 0], ["I", "4c", 0, 0.7433, 0.25]], "relaxed_in": "r²SCAN+U (U = 1.7 eV on Mn)", "starting_structure": "a calculated one from the Alexandria database"}, "ground_state": {"method": "r²SCAN+U", "program": "dft", "energy_above_hull_meV_per_atom": 0, "magnetic_order": "antiferromagnetic"}, "notes_on_the_results": {"notes": ["The forces are those of the antiferromagnetic state that was calculated, at 0 K. Its spins or orbitals then have less symmetry than the crystal, so the fit averages the force constants over their domains, and misses the harmonic forces by 0.5%. Heat that the spins carry is left out, and so is their scattering of phonons. That scattering would lower the lattice's part, above all where the spins are disordered. In our test at 300 K, MnF₂, MnO and MnTe, and NiO and Fe₂O₃ with a U, came out at 0.7 to 1.4 times their measured conductivities, but Cr₂O₃ at 3.4 times.", "The conductivity would be 13% higher without four-phonon scattering, and 2% lower in the relaxation-time approximation.", "Our own correction for the longest sound waves, which phono3py's mesh samples poorly, gives 5% of the conductivity.", "The grains' walls are taken to scatter every phonon. The conductivity in grains includes 0.17 W/(m K) of tunnelling, which was calculated again with the walls' scattering added to the modes' widths. The values by axis within one grain include tunnelling.", "Tunnelling isn't calculated again for the mean values without four-phonon scattering and with one isotope of each element, but is held at 0.17 W/(m K).", "By the fitted force constants, the lowest optical mode at Γ is 65 cm⁻¹, moving the atoms mostly along c, with 52% of its kinetic energy on I, 28% on Mn and 16% on O; and the lowest mode of the waves that double the cell, at the zone-boundary point q = (1, 0, 0) ≡ (0, 1, 0), is 35 cm⁻¹, moving the atoms mostly along c, with 36% of its kinetic energy on Sr, 35% on Mn and 20% on O. Under 40 cm⁻¹ the fit can be off by tens of cm⁻¹, and can hide a weak instability. A mode can be low because its atoms are heavy, so these shares needn't show which atom is held most loosely.", "A separate calculation of its harmonic spectrum, by frozen waves, found no imaginary mode at its own wavevectors."]}, "run_times": {"this_property": ["Drawing of randomly displaced supercells: 2 s on 4 vCPUs (AMD EPYC).", "r²SCAN+U single point, 68 runs (spin-polarised): from 9 s (60 atoms, 2 k-points) to 2.9 min (100 atoms, 6 k-points) on 16 vCPUs, summing to 37 min.", "PBEsol+U single point, 4 runs (20 atoms, spin-polarised): from 10 s (12 k-points, light settings) to 46 s (24 k-points) on 4 vCPUs (Intel Xeon), summing to 89 s.", "PBEsol+U single point (20 atoms, 96 k-points, spin-polarised): 15 s on 16 vCPUs (AMD EPYC).", "PBEsol+U search for the lowest filling of the orbitals, 2 runs (20 atoms, 9 k-points, spin-polarised, light settings): 13 to 28 s each on 4 vCPUs (Intel Xeon).", "PBEsol+U relaxation (20 atoms, 24 k-points, spin-polarised, 5 steps): 7 s on 16 vCPUs (AMD EPYC).", "PBEsol+U single point with band energies, 6 runs (20 atoms, 96 k-points, spin-polarised): from 14 s (bands at 38 k-points) to 33 s (bands at 31 k-points) on 16 vCPUs, summing to 2.5 min.", "PBEsol+U DFPT permittivity and Born charges with their ground state (20 atoms, 36 k-points, further k-points of its own for the field's response, spin-polarised): 47 s on 16 vCPUs (AMD EPYC).", "phono3py and FourPhonon, phonon Boltzmann transport with three-phonon scattering and randomly sampled four-phonon processes, after a fit of force constants to given forces (10 atoms, 990 three-phonon q-points): 3.9 min on 16 vCPUs (AMD EPYC).", "Together these used 12 vCPU-hours."]}}